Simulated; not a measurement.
{"formula": "AgCN", "space_group": "R3m", "property": "Bader charges", "method": {"name": "r²SCAN+rVV10, with Bader's analysis of the density", "program": "our DFT code", "known_error": "In our tests on over 100 crystals, our DFT code's and VASP's mean charges of an element differed by 0.01 e in the median, and by about 0.3 e at most, in perchlorates, where our DFT code's match a calculation with all the electrons."}, "notes": ["A Bader charge is not an oxidation state: in a salt it's usually smaller, and in an alloy it also counts how the atoms share the space.", "Our own script averages the atoms' charges, and gives any maximum of the density on a bond between two like atoms of a non-metal or metalloid to those atoms.", "The remaining notes are on the crystal's structure and ground state.", "The gap in r²SCAN+rVV10 is typically 20 to 30% too narrow, by our tests."], "values": {"mean_charges_e": {"Ag": 0.59, "C": 0.87, "N": -1.46}, "mean_basin_volumes_Å3": {"Ag": 22.4, "C": 10.9, "N": 16.9}}, "structure": {"cell": {"a": 5.757, "c": 5.248}, "sites": [["Ag", "3a", 0, 0, 0], ["C", "3a", 0, 0, 0.3851], ["N", "3a", 0, 0, 0.6063]], "relaxed_in": "r²SCAN+rVV10", "starting_structure": "a calculated one from the Materials Project"}, "ground_state": {"method": "r²SCAN+rVV10", "program": "our DFT code", "energy_above_hull_meV_per_atom": 507, "magnetic_order": "none"}, "run_times": {"this_property": ["Our DFT code, r²SCAN+rVV10 single point with Bader charges (3 atoms, 800 k-points): 8 s on 4 vCPUs (AMD EPYC)."]}}